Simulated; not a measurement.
{"formula": "Hf3TiZn2", "space_group": "P4/mmm", "property": "Bader charges", "method": {"name": "r²SCAN, with Bader's analysis of the density", "program": "our DFT code", "known_error": "In our tests on over 100 crystals, our DFT code's and VASP's mean charges of an element differed by 0.01 e in the median, and by about 0.3 e at most, in perchlorates, where our DFT code's match a calculation with all the electrons."}, "notes": ["Sites are numbered by element in the order of the structure's list, and are given only where an element's atoms differ by 0.05 e or more.", "A Bader charge is not an oxidation state: in a salt it's usually smaller, and in an alloy it also counts how the atoms share the space.", "Our own script averages the atoms' charges, and gives any maximum of the density on a bond between two like atoms of a non-metal or metalloid to those atoms.", "Electrons between the atoms, as in an electride, count as an atom's unless the density has a maximum there.", "The values leave out spin–orbit coupling.", "The remaining notes are on the crystal's structure and ground state.", "r²SCAN can give a metal moments that are too large, or that the real one lacks, and can choose the wrong order."], "values": {"mean_charges_e": {"Hf": 0.59, "Ti": 0.46, "Zn": -1.12}, "charges_of_unlike_sites_e": {"Hf1": 1.08, "Hf2": 0.35}, "mean_basin_volumes_Å3": {"Hf": 19.2, "Ti": 14.8, "Zn": 19.5}}, "structure": {"cell": {"a": 3.286, "c": 10.323}, "sites": [["Hf", "1a", 0, 0, 0], ["Hf", "2g", 0, 0, 0.3258], ["Ti", "1d", 0.5, 0.5, 0.5], ["Zn", "2h", 0.5, 0.5, 0.1626]], "relaxed_in": "r²SCAN", "starting_structure": "a calculated one from the Alexandria database"}, "ground_state": {"method": "r²SCAN", "program": "our DFT code", "energy_above_hull_meV_per_atom": 47, "magnetic_order": "antiferromagnetic"}, "run_times": {"this_property": ["Our DFT code, r²SCAN single point with Bader charges (12 atoms, 384 k-points, spin-polarised): 40 s on 16 vCPUs (Intel Xeon)."]}}